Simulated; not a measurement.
{"formula": "TlHfH2Cl8", "space_group": "C2/m", "property": "electric field gradients and quadrupole couplings", "method": {"name": "r²SCAN+rVV10", "program": "dft", "known_error": "In our tests on 74 crystals, 83 quadrupole couplings of various elements lay typically 10% from the measured ones, and within 25% four times in five, though small ones can be far off."}, "notes": ["The gradients are for atoms at rest. Vzz is the tensor's principal value of largest size. A coupling is the size of eQVzz/h, for the isotope's tabulated quadrupole moment Q (Stone, IAEA, INDC(NDS)-0833, 2021). A site's number counts its element's sites in the structure's order.", "Spin–orbit coupling is left out, which can move the gradients at and beside Tl and Hf. In our tests it moved some heavy elements' by next to nothing, and Bi's in Bi₂Se₃ by over half.", "We haven't compared a gradient at Tl with measurement, so the known error doesn't cover it.", "Our tests had no ²H."], "caution": "Some of these results are doubtful; see the notes after them.", "structure": {"cell": {"a": 10.38, "b": 7.389, "c": 7.75, "beta": 93.5}, "sites": [["Tl", "2a", 0, 0, 0], ["Hf", "2c", 0, 0, 0.5], ["H", "4i", 0.2673, 0, 0.7962], ["Cl", "4i", 0.234, 0, 0.5275], ["Cl", "4i", 0.2837, 0, 0.9676], ["Cl", "8j", 0.0023, 0.2379, 0.2771]], "relaxed_in": "r²SCAN+rVV10", "starting_structure": "a calculated one from the Alexandria database"}, "values": {"sites": {"Tl": {"Vzz_1e21_V_per_m2": 13.5, "asymmetry": 0.81}, "Hf": {"Vzz_1e21_V_per_m2": -12.6, "asymmetry": 0.15, "isotope": "177Hf", "quadrupole_coupling_size_MHz": 1024, "highest_NQR_line_MHz": 219}, "H": {"Vzz_1e21_V_per_m2": 1.77, "asymmetry": 0.05, "isotope": "2H", "quadrupole_coupling_size_MHz": 0.122, "highest_NQR_line_MHz": 0.093}, "Cl1": {"Vzz_1e21_V_per_m2": -6.07, "asymmetry": 0.64, "Vzz_axis": "along b", "isotope": "35Cl", "quadrupole_coupling_size_MHz": 12.0, "highest_NQR_line_MHz": 6.39}, "Cl2": {"Vzz_1e21_V_per_m2": 24.8, "asymmetry": 0.4, "Vzz_axis": "towards a neighbouring H", "isotope": "35Cl", "quadrupole_coupling_size_MHz": 48.9, "highest_NQR_line_MHz": 25.1}, "Cl3": {"Vzz_1e21_V_per_m2": -10.0, "asymmetry": 0.79, "Vzz_axis": "at 90° to its shortest bond (to Hf)", "isotope": "35Cl", "quadrupole_coupling_size_MHz": 19.8, "highest_NQR_line_MHz": 10.9}}}, "ground_state": {"method": "r²SCAN+rVV10", "program": "dft", "energy_above_hull_meV_per_atom": 64, "magnetic_order": "none"}, "notes_on_the_results": {"notes": ["By Löwdin's projections, Cl1's p orbital along the axis of Vzz holds 1.87 electrons, and the two across it 1.78 each on average; Cl2's p orbital along the axis of Vzz holds 1.43 electrons, and the two across it 1.91 each on average; Cl3's p orbital along the axis of Vzz holds 1.89 electrons, and the two across it 1.73 each on average. These counts move charge from anions to cations, so they compare only between sites with like neighbours, and to about 0.03 electron. In our tests such counts followed large changes of a gradient, but not always those of about 10%.", "At Tl, Hf and H, a coarser mesh of k-points may change the gradient by up to a quarter, or by 0.04 × 10²¹ V/m² where it is small.", "Where the asymmetry is near 1, Vzz's sign and axis say little.", "The remaining notes are on the crystal's structure and ground state.", "The crystal's relaxation moved far from the starting structure.", "The crystal's relaxation began in space group P-1 with 12 atoms in the primitive cell, and ended within 0.03 Å of the higher symmetry of space group C2/m.", "The ground state's Fermi level lies about 0.5 eV above a gap of about 0.5 eV, with 1 electron between them for every 12 atoms, and about 0.5 eV below a gap of about 2.8 eV, with 1 hole between them for every 12 atoms.", "In our runs, under 1% of the halogen-rich crystals that began from a measured structure were metals without moments. So the real crystal may distort, split its valences or take moments, and have a gap, though HSE06 seldom opened one in such a metal's own structure."]}, "run_times": {"this_property": ["r²SCAN+rVV10 single point with electric field gradients, 2 runs (12 atoms): 20 s (320 k-points) and 41 s (700 k-points) on 16 vCPUs (Intel Xeon).", "r²SCAN+rVV10 single point (12 atoms, 320 k-points): 36 s on 16 vCPUs (Intel Xeon).", "Together these used 26 vCPU-minutes."]}}